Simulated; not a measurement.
{"formula": "ZnCr2Se4", "space_group": "Fd-3m", "property": "shifts of the vibrations at Γ with pressure", "method": {"name": "harmonic modes at Γ, from force constants by displacements in r²SCAN, in cells with 2% less and more volume, with the shape and atoms relaxed, in the same magnetic order", "program": "The DFT code, with our own scripts for the modes and their slopes", "known_error": "We haven't tested a magnet's slopes against measurement, but in 14 insulators without moments, half of 62 measured slopes, all under 10 cm⁻¹ per GPa, were met within 0.4."}, "notes": ["A Grüneisen parameter is −d ln ν/d ln V, and a slope is that times the frequency over the bulk modulus, both at zero pressure and 0 K.", "In our tests, two codes' Grüneisen parameters differed by up to 0.15 for lines above 170 cm⁻¹, and mostly by up to 0.4 for those from 90 to 150, and none under 90 was compared. For a line near 90 cm⁻¹ that pressure softens fast, they were −5.9 and −4.4.", "Polar modes are taken at their transverse frequencies.", "The remaining notes are on the crystal's structure and ground state.", "r²SCAN can choose the wrong magnetic order, or give one to a crystal that really has none."], "caution": "The crystal's structure or ground state is in some doubt; see the notes after the results.", "values": {"highest_mode_slope_cm-1_per_GPa": 5.2, "highest_mode_gruneisen_parameter": 1.37, "least_gruneisen_parameter_of_modes_from_50_cm-1": -0.1, "modes": [{"frequency_cm-1": 98, "symmetry": "T2u", "allowed_in": "neither Raman nor infrared", "gruneisen_parameter": -0.1, "slope_cm-1_per_GPa": -0.2, "kinetic_energy_and_motion": "Se 73%, Cr 27%"}, {"frequency_cm-1": 98, "symmetry": "T1u", "allowed_in": "infrared", "gruneisen_parameter": 0.0, "slope_cm-1_per_GPa": 0.0, "kinetic_energy_and_motion": "Se 46%, Zn 39%"}, {"frequency_cm-1": 109, "symmetry": "T2g", "allowed_in": "Raman", "gruneisen_parameter": 1.1, "slope_cm-1_per_GPa": 1.5, "kinetic_energy_and_motion": "Zn 62%, Se 38%"}, {"frequency_cm-1": 145, "symmetry": "T1g", "allowed_in": "neither Raman nor infrared", "gruneisen_parameter": 1.1, "slope_cm-1_per_GPa": 2.1, "kinetic_energy_and_motion": "Se 100%"}, {"frequency_cm-1": 151, "symmetry": "Eu", "allowed_in": "neither Raman nor infrared", "gruneisen_parameter": 0.2, "slope_cm-1_per_GPa": 0.4, "kinetic_energy_and_motion": "Se 76%, Cr 24%"}, {"frequency_cm-1": 152, "symmetry": "Eg", "allowed_in": "Raman", "gruneisen_parameter": 1.1, "slope_cm-1_per_GPa": 2.0, "kinetic_energy_and_motion": "Se 100%"}, {"frequency_cm-1": 178, "symmetry": "T2g", "allowed_in": "Raman", "gruneisen_parameter": 1.12, "slope_cm-1_per_GPa": 2.5, "kinetic_energy_and_motion": "Se 92%"}, {"frequency_cm-1": 195, "symmetry": "T1u", "allowed_in": "infrared", "gruneisen_parameter": 2.32, "slope_cm-1_per_GPa": 5.8, "kinetic_energy_and_motion": "Zn 46%, Se 44%; stretches Zn–Se"}, {"frequency_cm-1": 208, "symmetry": "A2u", "allowed_in": "neither Raman nor infrared", "gruneisen_parameter": 1.18, "slope_cm-1_per_GPa": 3.1, "kinetic_energy_and_motion": "Se 92%"}, {"frequency_cm-1": 220, "symmetry": "T2g", "allowed_in": "Raman", "gruneisen_parameter": 2.24, "slope_cm-1_per_GPa": 6.3, "kinetic_energy_and_motion": "Se 70%, Zn 30%; stretches Zn–Se"}, {"frequency_cm-1": 229, "symmetry": "A1g", "allowed_in": "Raman", "gruneisen_parameter": 1.49, "slope_cm-1_per_GPa": 4.3, "kinetic_energy_and_motion": "Se 100%"}, {"frequency_cm-1": 236, "symmetry": "Eu", "allowed_in": "neither Raman nor infrared", "gruneisen_parameter": 1.81, "slope_cm-1_per_GPa": 5.5, "kinetic_energy_and_motion": "Cr 76%, Se 24%; stretches Cr–Se"}, {"frequency_cm-1": 243, "symmetry": "T2u", "allowed_in": "neither Raman nor infrared", "gruneisen_parameter": 1.46, "slope_cm-1_per_GPa": 4.5, "kinetic_energy_and_motion": "Cr 73%, Se 27%; stretches Cr–Se"}, {"frequency_cm-1": 268, "symmetry": "T1u", "allowed_in": "infrared", "gruneisen_parameter": 1.32, "slope_cm-1_per_GPa": 4.5, "kinetic_energy_and_motion": "Cr 75%, Se 24%; stretches Cr–Se"}, {"frequency_cm-1": 291, "symmetry": "T1u", "allowed_in": "infrared", "gruneisen_parameter": 1.19, "slope_cm-1_per_GPa": 4.4, "kinetic_energy_and_motion": "Cr 79%, Se 21%; stretches Cr–Se"}, {"frequency_cm-1": 300, "symmetry": "A2u", "allowed_in": "neither Raman nor infrared", "gruneisen_parameter": 1.37, "slope_cm-1_per_GPa": 5.2, "kinetic_energy_and_motion": "Cr 92%; stretches Cr–Se"}], "bulk_modulus_GPa": 78}, "measured": ["The measured highest infrared-active phonon that isn't an LO mode is about 300 cm⁻¹, at 295 K, by infrared reflectivity, on a single crystal (Rudolf et al., arXiv:0807.2935, 2008).", "A measured frequency includes anharmonicity, which a harmonic one leaves out, and a mode that the measurement doesn't see can lie higher.", "Measured: bulk modulus 74.2 GPa (powder, 300 K, synchrotron XRD in diamond anvil cell)."], "structure": {"origin_choice": 2, "cell": {"a": 10.536}, "sites": [["Zn", "8a", 0.125, 0.125, 0.125], ["Cr", "16d", 0.5, 0.5, 0.5], ["Se", "32e", 0.2594, 0.2594, 0.2594]], "relaxed_in": "r²SCAN", "starting_structure": "a calculated one from the Materials Project"}, "ground_state": {"method": "r²SCAN", "program": "dft", "energy_above_hull_meV_per_atom": 0, "magnetic_order": "ferromagnetic"}, "notes_on_the_results": {"notes": ["A separate calculation of its harmonic spectrum, by frozen waves, found no imaginary mode at its own wavevectors.", "The remaining notes are on the crystal's structure and ground state.", "The gap depends on the magnetic order: on the k-points of the final runs in r²SCAN, an order with opposed spins at +9.0 meV per Cr has a gap about 0.4 eV wider than the given order's.", "Without a U, the gap in r²SCAN of a compound with moments on an open d shell can be several times too narrow."]}, "run_times": {"this_property": ["r²SCAN relaxation in a fixed cell, 3 runs (14 atoms, 5×5×5 k-mesh, spin-polarised): from 9 s (1 step) to 12 s (2 steps) on 16 vCPUs (AMD EPYC), summing to 33 s.", "r²SCAN finite-difference Γ-point phonons with their ground state, 3 runs (14 atoms, 5×5×5 k-mesh, spin-polarised): 77 to 92 s each on 16 vCPUs (AMD EPYC), summing to 4.2 min.", "Together these used 76 vCPU-minutes."]}}